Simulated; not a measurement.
{"formula": "CsC8", "space_group": "P6/mmm", "property": "orbital make-up of the electronic states", "method": {"name": "r²SCAN, with Löwdin's projections of the states", "program": "our DFT code", "known_error": "In our tests on 61 crystals, our DFT code and VASP agreed within 0.05 eV on a centre and 1 point on a share nine times in ten, but another choice of orbitals often changes a share by 10 to 60% of itself, and typically moves a centre by 0.1 eV, or by 0.3 for an early metal's d and 0.7 for a metal's p."}, "notes": ["Our DFT code projects the states on free atoms' orbitals, made orthogonal by Löwdin's method, and our own script averages over energy, so counts and shares are approximate.", "A shell's centre is the mean energy of the middle 80% of its filled states, over all its element's atoms, and its marks are the means around their 10% and 90% points. Its count includes its share of the bonds, so a formally empty shell has one too.", "Energies are from the Fermi level, and states are counted down to −17 eV. A shell may have gaps between its marks, so its centre is a mean and needn't be a level. Weight in a distant band can pull a mark far out, and the centre too.", "Densities of states are of both spins, and are converged to about 5%, except beside narrow peaks and in dips. Those at the Fermi level are averaged over about 0.1 eV, so beside a steep edge they take in its tail.", "The empty d shell of Cs isn't projected on, though those of Ca, Sr and Ba are. So the other atoms' figures take in part of that weight, and can read up to about a fifth higher than they would beside one of those three.", "The rest of the states lies in shells that aren't named, such as most elements' outer s, or in no orbital, as between the atoms. Most metals' empty p shells aren't projected on, so their neighbours' counts and shares take in part of that weight.", "These states are calculated without spin–orbit coupling, which would split Cs 5p."], "values": {"filled_shells": {"Cs 5p": {"electrons_per_atom": 6.0, "centre_eV": -11.05, "lower_mark_eV": -11.3, "upper_mark_eV": -10.2}, "C 2p": {"electrons_per_atom": 2.9, "centre_eV": -7.95, "lower_mark_eV": -13.5, "upper_mark_eV": -3.7}}, "states_at_the_fermi_level_per_eV_per_atom": 0.21, "mean_states_per_eV_per_atom_in_ranges_from_the_fermi_level": {"−1.5 to 0 eV": 0.074, "−0.3 to 0 eV": 0.21, "0 to 0.3 eV": 0.23, "0 to 1.5 eV": 0.23}, "shares_at_the_fermi_level_percent": {"C 2p": 73, "the rest": 27}, "states_at_the_fermi_level_per_eV_per_atom_of_its_element": {"C 2p": 0.18}}, "structure": {"cell": {"a": 4.95, "c": 6.047}, "sites": [["Cs", "1a", 0, 0, 0], ["C", "2d", "1/3", "2/3", 0.5], ["C", "6m", 0.1665, 0.333, 0.5]], "relaxed_in": "r²SCAN", "starting_structure": "a calculated one from the Materials Project"}, "ground_state": {"method": "r²SCAN", "program": "our DFT code", "energy_above_hull_meV_per_atom": 0, "magnetic_order": "none"}, "notes_on_the_results": {"notes": ["Within 1.5 eV of the Fermi level the density of states, per eV and atom and averaged over about 0.1 eV, is highest (0.28) at +1.30 eV. Within 1.5 eV of the Fermi level it is lowest (0.002) at the lower end of that range."]}, "run_times": {"this_property": ["Our DFT code, r²SCAN single point with density of states (9 atoms, 384 k-points, 2,475-point k-mesh for the density of states): 14 s on 4 vCPUs (AMD EPYC)."]}}